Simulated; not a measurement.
{"formula": "Sc6BiP2Te3", "space_group": "C2/m", "property": "Bader charges", "method": {"name": "r²SCAN, with Bader's analysis of the density", "program": "our DFT code", "known_error": "In our tests on over 100 crystals, our DFT code's and VASP's mean charges of an element differed by 0.01 e in the median, and by about 0.3 e at most, in perchlorates, where our DFT code's match a calculation with all the electrons."}, "notes": ["A Bader charge is not an oxidation state: in a salt it's usually smaller, and in an alloy it also counts how the atoms share the space.", "Our own script averages the atoms' charges, and gives any maximum of the density on a bond between two like atoms of a non-metal or metalloid to those atoms.", "Electrons between the atoms, as in an electride, count as an atom's unless the density has a maximum there.", "The values leave out spin–orbit coupling."], "structure": {"cell": {"a": 17.741, "b": 3.993, "c": 8.183, "beta": 104.05}, "sites": [["Sc", "4i", 0.1728, 0, 0.1291], ["Sc", "4i", 0.1786, 0, 0.5635], ["Sc", "4i", 0.4803, 0, 0.7386], ["Bi", "2a", 0, 0, 0], ["P", "4i", 0.3298, 0, 0.659], ["Te", "2c", 0, 0, 0.5], ["Te", "4i", 0.3389, 0, 0.1647]], "relaxed_in": "r²SCAN", "starting_structure": "a calculated one from the Alexandria database"}, "values": {"mean_charges_e": {"Sc": 1.6, "Bi": -1.52, "P": -2.04, "Te": -1.33}, "mean_basin_volumes_Å3": {"Sc": 11.9, "Bi": 37.3, "P": 29.9, "Te": 37.5}}, "ground_state": {"method": "r²SCAN", "program": "our DFT code", "energy_above_hull_meV_per_atom": 49, "magnetic_order": "none"}, "run_times": {"this_property": ["Our DFT code, r²SCAN single point with Bader charges (12 atoms, 405 k-points): 28 s on 16 vCPUs (Intel Xeon)."]}}